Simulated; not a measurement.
{"formula": "Y2ZrPt2", "space_group": "P4/mbm", "property": "orbital make-up of the electronic states", "method": {"name": "r²SCAN, with Löwdin's projections of the states", "program": "our DFT code", "known_error": "In our tests on 61 crystals, our DFT code and VASP agreed within 0.05 eV on a centre and 1 point on a share nine times in ten, but another choice of orbitals often changes a share by 10 to 60% of itself, and typically moves a centre by 0.1 eV, or by 0.3 for an early metal's d and 0.7 for a metal's p."}, "notes": ["Our DFT code projects the states on free atoms' orbitals, made orthogonal by Löwdin's method, and our own script averages over energy, so counts and shares are approximate.", "A shell's centre is the mean energy of the middle 80% of its filled states, over all its element's atoms, and its marks are the means around their 10% and 90% points. Its count includes its share of the bonds, so a formally empty shell has one too.", "Energies are from the Fermi level, and states are counted down to −12 eV, or −17 for Y 4d and Zr 4d. A shell may have gaps between its marks, so its centre is a mean and needn't be a level. Weight in a distant band can pull a mark far out, and the centre too.", "Densities of states are of both spins, and are converged to about 5%, except beside narrow peaks and in dips. Those at the Fermi level are averaged over about 0.1 eV, so beside a steep edge they take in its tail.", "The rest of the states lies in shells that aren't named, such as most elements' outer s, or in no orbital, as between the atoms. Most metals' empty p shells aren't projected on, so their neighbours' counts and shares take in part of that weight.", "The d shell of Y is wide enough to take in part of the neighbours' states, so its weight in the filled states and at the Fermi level can be too high.", "These states are calculated without spin–orbit coupling, which would split Pt 5d."], "values": {"filled_shells": {"Y 4d": {"electrons_per_atom": 2.0, "centre_eV": -2.24, "lower_mark_eV": -4.7, "upper_mark_eV": -0.2}, "Zr 4d": {"electrons_per_atom": 3.0, "centre_eV": -2.18, "lower_mark_eV": -4.7, "upper_mark_eV": -0.2}, "Pt 5d": {"electrons_per_atom": 8.9, "centre_eV": -3.78, "lower_mark_eV": -4.7, "upper_mark_eV": -2.5}}, "states_at_the_fermi_level_per_eV_per_atom": 0.94, "mean_states_per_eV_per_atom_in_ranges_from_the_fermi_level": {"−1.5 to 0 eV": 0.58, "−0.3 to 0 eV": 1.03, "0 to 0.3 eV": 0.96, "0 to 1.5 eV": 0.94}, "shares_at_the_fermi_level_percent": {"Y 4d": 40, "Zr 4d": 34, "Pt 5d": 9, "the rest": 17}, "states_at_the_fermi_level_per_eV_per_atom_of_its_element": {"Y 4d": 0.94, "Zr 4d": 1.59, "Pt 5d": 0.21}}, "structure": {"cell": {"a": 7.07, "c": 4.535}, "sites": [["Y", "4g", 0.1696, 0.6696, 0], ["Zr", "2b", 0, 0, 0.5], ["Pt", "4h", 0.3606, 0.8606, 0.5]], "relaxed_in": "r²SCAN", "starting_structure": "a calculated one from the Alexandria database"}, "ground_state": {"method": "r²SCAN", "program": "our DFT code", "energy_above_hull_meV_per_atom": 99, "magnetic_order": "none"}, "notes_on_the_results": {"notes": ["Within 1.5 eV of the Fermi level the density of states, per eV and atom and averaged over about 0.1 eV, is highest (1.33) at +0.90 eV. Within 1.5 eV of the Fermi level it is lowest (0.17) at −1.25 eV."]}, "run_times": {"this_property": ["Our DFT code, r²SCAN single point with density of states (10 atoms, 200 k-points, 1,500-point k-mesh for the density of states): 18 s on 16 vCPUs (AMD EPYC)."]}}